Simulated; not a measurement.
{"material": "amorphous SiO₂/largely crystalline HfO₂ with an oxide layer of 75% Eu and 25% U", "family": "dipole layers between amorphous silica and largely crystalline hafnia", "design": {"dopant": "Eu", "codopant": "U", "share": 25}, "added_cations_1e14_per_cm2": {"Eu": 5.44, "U": 1.81}, "method": "Learned potentials made this structure. NEP89 quenched the two films, and PET-MAD relaxed them, and then, with every mass set to 25 u, melted the middle of the stack at 5000 K, held it at 3200 K for 4.5 ps, cooled it to 1400 K in 9 ps and then to 100 K, and relaxed it. r²SCAN in VASP at 420 eV (PAW, Γ point, dipole correction) then relaxed it for up to 12 steps, towards 0.12 eV/Å. Atoms tagged 0 stayed where the potentials put them, and those tagged 2 moved as one body. A threshold shift is the vacuum step of a blank, which is the same stack with a layer of HfO₂, less this stack's. The learned potential is poor for open 4f shells, so it melted Y in place of Eu, and only the DFT relaxation tells the two apart. There Eu is trivalent, with its 4f electrons held in the core, so their levels are left out of the gap. Our DFT code has no PAW file of Eu, Gd or Yb with 4f in the core, so VASP calculated these cells. The undoped ones are our DFT code's.", "check_against_measurements": "This method missed its check: for six elements, differences between mean shifts were 0.32 V off, where 0.25 was allowed and predicting no change gives 0.44. That supports a large change's direction, and not its size. The other quantities are unchecked. No measured shift was compared for Eu. No measured shift was compared for U.", "limits": "There is no silicon channel, gate metal or fixed charge, and the layer was put at the interface by hand. The potentials have no explicit long-range electrostatics. PET-MAD's energies favour large dipoles more than r²SCAN's do, so it probably exaggerates differences between layers. The slab's free faces can set its gap. The melt's height is fixed by an assumed volume for each oxide, which the added thickness mostly repeats.", "note": "This is one small glass. Its step scatters from glass to glass by 0.6 to 1.2 V, depending on the layer, so only the mean of many is a prediction. A state's shares are of its weight inside VASP's PAW spheres, and another division would give other shares.", "zero_of_the_shifts": "The blank only adds HfO₂ to HfO₂, which should shift nothing, yet its vacuum step lies 0.26 ± 0.05 V from that of the stack with no layer, for an unknown cause. So the zero of these shifts is unsure by about that much, and those from the blank were mostly more negative than the measured ones.", "threshold_shift_of_all_cells_V": {"mean": -0.337, "standard_error": 0.071, "cells": 123, "mean_from_the_stack_with_no_layer": -0.099}, "r2SCAN": {"vacuum_step_hafnia_less_silica_eV": -2.478, "slab_gap_eV": 0.726, "highest_filled_state_shares": {"O": 0.93, "Si": 0.01, "Hf": 0.0, "Eu": 0.06, "U": 0.0}, "lowest_empty_state_shares": {"O": 0.01, "Si": 0.0, "Hf": 0.0, "Eu": 0.0, "U": 0.98}, "threshold_shift_V": 0.86, "largest_force_left_eV_per_angstrom": 0.234, "dopants": {"Eu": {"effective_coordination_number": 5.45, "oxygen_bond_angstrom": 2.325, "share_of_its_oxygens_on_Si": 0.29, "share_of_its_oxygens_on_Hf": 0.71}, "U": {"effective_coordination_number": 4.77, "oxygen_bond_angstrom": 2.045, "share_of_its_oxygens_on_Si": 0.18, "share_of_its_oxygens_on_Hf": 0.64}}, "Si_O_Si_bridges": 43, "oxygens_on_one_Si": 10, "O_O_bonds": 0}, "structure_from_the_learned_potentials": {"cell_angstrom": [10.5, 10.5, 30.0], "elements": "O O O O Si O Si O O O O O Si O O Si Si Si O Si Si O O O Si O Si O O Si O O O Si O O O O O Si Si O O Si O O O O O Si Si O O O O O O Si Si O Si O O O Si Si O O Si O O Si O O Hf Hf O O O O O O O O O Hf Hf O Hf O Hf Hf Hf Hf O O Hf O Hf O O O O O O O O Hf Hf O Hf Hf Hf O O O Hf O O O O O O Hf O Hf O O O O O O Hf Hf O O O Hf O O O O Hf Hf Eu O O Eu U Eu O O Eu Eu O U O O O O O O O O O Eu O", "tags": "10110000110111101011100100001110110111110001000101110100000011100101001011211212112221121211122221221211121222221122222121121111121221211112221211111111111111111111111", "positions_angstrom": [[2.996, 7.774, 10.669], [8.443, 6.073, 8.013], [4.499, 4.831, 16.739], [5.564, 10.188, 12.27], [9.724, 2.888, 8.495], [2.887, 0.908, 8.199], [4.263, 3.494, 7.167], [10.034, 6.24, 6.004], [0.891, 7.555, 12.359], [9.182, 1.966, 9.737], [4.219, 4.968, 6.5], [6.551, 3.078, 13.668], [3.444, 1.83, 9.457], [5.371, 6.651, 10.384], [10.223, 6.553, 14.525], [7.697, 0.242, 6.024], [2.912, 3.779, 11.497], [8.454, 5.959, 6.38], [6.865, 1.686, 11.04], [5.518, 4.15, 12.974], [6.685, 6.585, 11.356], [3.634, 6.554, 8.362], [2.22, 6.694, 6.198], [0.836, 9.155, 10.282], [1.938, 1.7, 7.113], [7.77, 4.581, 5.79], [6.352, 8.117, 6.284], [4.83, 7.526, 6.14], [8.092, 6.279, 10.548], [5.891, 0.402, 10.867], [8.631, 3.306, 12.044], [3.028, 2.708, 6.411], [8.912, 8.827, 9.19], [8.56, 5.219, 9.388], [8.655, 2.882, 7.307], [7.542, 3.955, 9.719], [4.764, 8.043, 13.777], [6.402, 5.342, 12.368], [2.483, 2.46, 10.604], [8.046, 2.693, 10.657], [7.491, 9.409, 8.667], [9.236, 10.458, 5.581], [0.541, 7.594, 8.098], [1.821, 8.588, 11.467], [6.641, 9.567, 5.552], [3.904, 3.24, 8.759], [10.012, 4.357, 9.129], [6.641, 9.819, 9.952], [6.643, 8.289, 7.867], [3.767, 6.517, 10.005], [8.198, 3.01, 13.611], [0.138, 5.025, 16.73], [7.672, 0.173, 7.659], [6.912, 7.919, 12.274], [0.144, 10.117, 7.866], [0.609, 8.67, 5.697], [5.844, 3.1, 6.996], [0.024, 8.908, 8.946], [0.727, 7.261, 6.498], [7.322, 1.73, 5.472], [0.681, 7.729, 13.966], [4.482, 3.445, 11.959], [3.092, 5.172, 10.638], [1.306, 0.767, 5.941], [0.179, 10.134, 6.235], [5.976, 8.914, 13.211], [0.671, 2.4, 7.914], [2.239, 9.9, 17.007], [3.73, 6.478, 6.764], [7.495, 7.1, 5.738], [4.57, 0.911, 10.123], [7.357, 3.101, 6.379], [2.416, 4.059, 15.589], [5.052, 1.59, 20.86], [7.496, 6.998, 24.1], [4.188, 2.087, 19.073], [4.616, 8.679, 16.464], [8.644, 1.748, 24.528], [1.258, 1.392, 15.261], [8.97, 3.499, 22.715], [0.009, 1.696, 20.882], [6.114, 2.096, 16.502], [3.393, 5.244, 24.525], [0.996, 3.495, 22.522], [0.957, 8.747, 24.48], [0.177, 3.476, 19.964], [1.181, 1.169, 17.269], [8.645, 8.746, 24.528], [1.127, 10.456, 20.363], [6.244, 3.5, 22.515], [7.83, 1.916, 17.838], [5.625, 10.42, 16.213], [5.515, 5.074, 18.43], [7.496, 3.498, 24.101], [3.399, 8.752, 24.524], [6.203, 8.749, 24.469], [4.835, 8.75, 22.994], [0.139, 10.423, 18.671], [10.087, 8.748, 23.005], [3.398, 1.748, 24.524], [9.836, 5.19, 20.9], [3.715, 3.498, 22.707], [7.318, 8.698, 19.938], [7.249, 5.877, 19.398], [2.098, 8.562, 19.723], [3.72, 6.999, 22.715], [5.126, 0.238, 18.479], [4.835, 1.75, 22.994], [7.499, 10.497, 24.101], [0.954, 1.75, 24.482], [10.087, 1.749, 23.007], [2.249, 3.497, 24.104], [6.141, 10.413, 20.289], [8.718, 7.961, 16.436], [8.968, 7.001, 22.709], [6.199, 5.249, 24.472], [2.249, 6.998, 24.105], [6.246, 6.997, 22.513], [0.998, 7.001, 22.521], [2.51, 1.088, 19.568], [3.719, 0.001, 22.708], [8.921, 3.273, 19.117], [7.524, 10.413, 16.965], [2.254, 10.498, 24.106], [6.258, 3.197, 18.908], [6.035, 7.183, 20.402], [5.364, 5.262, 20.884], [9.574, 1.448, 16.871], [4.812, 7.039, 18.79], [0.951, 5.252, 24.473], [3.744, 4.081, 19.028], [8.641, 5.251, 24.524], [4.832, 5.248, 22.996], [3.27, 8.381, 17.957], [6.203, 1.751, 24.468], [4.921, 8.852, 20.909], [1.444, 5.291, 19.492], [2.364, 4.593, 17.528], [2.586, 6.681, 17.265], [8.972, 10.498, 22.715], [0.997, 10.497, 22.525], [6.246, 10.497, 22.515], [4.409, 2.921, 15.622], [10.083, 5.251, 23.0], [8.901, 10.316, 15.12], [10.03, 7.25, 18.624], [1.88, 3.862, 12.716], [2.444, 10.05, 14.543], [0.619, 6.984, 20.178], [0.71, 3.433, 14.433], [8.774, 1.564, 13.968], [3.296, 2.256, 17.194], [7.418, 4.086, 20.624], [3.938, 6.611, 15.162], [6.732, 9.631, 14.527], [9.025, 5.976, 16.187], [4.285, 0.933, 15.018], [1.094, 3.032, 18.254], [10.242, 8.76, 20.867], [2.153, 7.701, 14.666], [2.348, 9.747, 12.426], [8.969, 4.081, 14.573], [7.783, 0.75, 19.439], [4.639, 4.599, 14.252], [7.285, 5.353, 16.827], [8.797, 9.188, 18.456], [0.141, 9.219, 14.385]]}, "structure_after_r2SCAN": {"cell_angstrom": [10.5, 10.5, 30.0], "elements": "O O O O Si O Si O O O O O Si O O Si Si Si O Si Si O O O Si O Si O O Si O O O Si O O O O O Si Si O O Si O O O O O Si Si O O O O O O Si Si O Si O O O Si Si O O Si O O Si O O Hf Hf O O O O O O O O O Hf Hf O Hf O Hf Hf Hf Hf O O Hf O Hf O O O O O O O O Hf Hf O Hf Hf Hf O O O Hf O O O O O O Hf O Hf O O O O O O Hf Hf O O O Hf O O O O Hf Hf Eu O O Eu U Eu O O Eu Eu O U O O O O O O O O O Eu O", "tags": "10110000110111101011100100001110110111110001000101110100000011100101001011211212112221121211122221221211121222221122222121121111121221211112221211111111111111111111111", "positions_angstrom": [[3.01, 7.715, 10.655], [8.443, 6.073, 8.013], [4.737, 4.52, 16.673], [5.655, 10.239, 12.268], [9.724, 2.888, 8.495], [2.887, 0.908, 8.199], [4.263, 3.494, 7.167], [10.034, 6.24, 6.004], [0.898, 7.475, 12.34], [9.188, 1.951, 9.719], [4.219, 4.968, 6.5], [6.709, 2.936, 13.567], [3.452, 1.822, 9.445], [5.392, 6.594, 10.385], [10.406, 6.376, 14.642], [7.697, 0.242, 6.024], [2.979, 3.736, 11.486], [8.454, 5.959, 6.38], [6.88, 1.714, 11.01], [5.63, 4.006, 12.901], [6.709, 6.534, 11.341], [3.634, 6.554, 8.362], [2.22, 6.694, 6.198], [0.824, 9.118, 10.291], [1.938, 1.7, 7.113], [7.77, 4.581, 5.79], [6.352, 8.117, 6.284], [4.83, 7.526, 6.14], [8.121, 6.241, 10.561], [5.915, 0.427, 10.839], [8.67, 3.391, 11.924], [3.028, 2.708, 6.411], [8.912, 8.828, 9.196], [8.572, 5.214, 9.367], [8.655, 2.882, 7.307], [7.521, 3.958, 9.647], [4.814, 8.238, 13.803], [6.425, 5.311, 12.396], [2.496, 2.432, 10.607], [8.046, 2.712, 10.584], [7.491, 9.409, 8.667], [9.236, 10.458, 5.581], [0.541, 7.594, 8.098], [1.82, 8.507, 11.425], [6.641, 9.567, 5.552], [3.904, 3.24, 8.759], [10.012, 4.357, 9.129], [6.65, 9.82, 9.955], [6.643, 8.289, 7.867], [3.791, 6.474, 9.987], [8.354, 3.026, 13.481], [0.399, 4.527, 16.564], [7.672, 0.173, 7.659], [6.926, 7.874, 12.249], [0.144, 10.117, 7.866], [0.609, 8.67, 5.697], [5.844, 3.1, 6.996], [0.024, 8.908, 8.946], [0.727, 7.261, 6.498], [7.322, 1.73, 5.472], [0.847, 7.513, 13.97], [4.572, 3.372, 11.872], [3.132, 5.134, 10.645], [1.306, 0.767, 5.941], [0.179, 10.134, 6.235], [6.102, 8.957, 13.164], [0.671, 2.4, 7.914], [2.588, 9.592, 16.986], [3.73, 6.478, 6.764], [7.495, 7.1, 5.738], [4.579, 0.909, 10.117], [7.357, 3.101, 6.379], [2.698, 3.577, 15.586], [5.331, 1.26, 20.761], [7.761, 6.66, 23.964], [4.484, 1.76, 18.978], [4.978, 8.411, 16.462], [8.909, 1.411, 24.392], [1.462, 1.032, 15.204], [9.235, 3.162, 22.579], [0.279, 1.356, 20.764], [6.392, 1.818, 16.449], [3.658, 4.907, 24.389], [1.261, 3.158, 22.386], [1.222, 8.41, 24.344], [0.502, 3.136, 19.868], [1.558, 0.869, 17.181], [8.91, 8.409, 24.392], [1.387, 10.159, 20.233], [6.509, 3.163, 22.379], [8.104, 1.665, 17.77], [5.934, 10.195, 16.147], [5.83, 4.74, 18.306], [7.761, 3.161, 23.965], [3.664, 8.414, 24.388], [6.468, 8.412, 24.333], [5.1, 8.413, 22.859], [0.44, 10.153, 18.524], [10.352, 8.411, 22.87], [3.664, 1.411, 24.388], [10.18, 4.904, 20.766], [3.98, 3.161, 22.571], [7.579, 8.391, 19.895], [7.546, 5.612, 19.308], [2.342, 8.2, 19.627], [3.985, 6.661, 22.579], [5.436, -0.069, 18.398], [5.1, 1.413, 22.858], [7.764, 10.159, 23.965], [1.22, 1.412, 24.347], [10.352, 1.412, 22.871], [2.514, 3.159, 23.969], [6.417, 10.094, 20.195], [8.594, 7.439, 16.463], [9.233, 6.664, 22.574], [6.464, 4.912, 24.336], [2.514, 6.661, 23.97], [6.511, 6.659, 22.377], [1.263, 6.664, 22.385], [2.819, 0.749, 19.539], [3.984, -0.337, 22.572], [9.26, 2.958, 19.034], [7.854, 10.193, 16.855], [2.518, 10.16, 23.97], [6.542, 2.868, 18.845], [6.285, 6.863, 20.28], [5.618, 4.952, 20.758], [9.842, 1.334, 16.766], [5.098, 6.685, 18.663], [1.216, 4.915, 24.337], [4.036, 3.741, 18.91], [8.906, 4.913, 24.388], [5.098, 4.91, 22.861], [3.603, 8.075, 17.886], [6.468, 1.414, 24.332], [5.17, 8.529, 20.781], [1.754, 5.008, 19.366], [2.669, 4.312, 17.428], [2.884, 6.413, 17.133], [9.237, 10.161, 22.579], [1.262, 10.16, 22.39], [6.512, 10.16, 22.379], [4.665, 2.64, 15.545], [10.348, 4.914, 22.864], [9.265, 10.374, 14.977], [10.368, 6.855, 18.415], [2.011, 3.81, 12.762], [2.83, 9.743, 14.43], [0.909, 6.658, 20.053], [0.822, 3.158, 14.458], [9.189, 1.68, 13.803], [3.614, 1.816, 17.123], [7.731, 3.788, 20.539], [4.247, 6.44, 15.075], [7.004, 9.578, 14.422], [9.262, 5.62, 16.244], [4.605, 0.695, 14.94], [1.461, 2.709, 18.216], [10.494, 8.397, 20.702], [2.378, 7.378, 14.512], [2.385, 9.68, 12.341], [9.019, 4.105, 14.502], [8.045, 0.449, 19.348], [4.784, 4.357, 14.224], [7.541, 4.784, 16.85], [9.036, 8.867, 18.344], [0.392, 8.983, 14.512]]}, "run_times": ["melt and quench of 2 cells with the learned potential PET-MAD, 64 runs (167 atoms): 3,577 to 6,317 s each on 4 vCPUs (AMD EPYC, Intel Xeon).", "r²SCAN relaxation in VASP, 128 runs (167 atoms): 1,064 to 16,756 s each on 16 vCPUs (AMD EPYC, Intel Xeon).", "HSE06 single point in VASP, 4 runs (167 atoms): 1,799 to 2,546 s each on 16 vCPUs (AMD EPYC)."]}